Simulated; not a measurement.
{"formula": "C36H28CuN2O2", "space_group": "P-1", "property": "magnetic ground state among collinear orders", "method": {"name": "r²SCAN+rVV10", "program": "dft", "known_error": "On insulators without a U in our tests, it told rightly whether a magnet has a net moment or is an antiferromagnet in 124 of 135, missed measured ordered moments by 0.4 μB on average, and gave an order to 9 of 22 that really have none. Its competing phases and elements may have used any of our builds. Put on one zero, their energies agreed within 0.13 meV per atom in nine of ten, but about one magnetic run in fifty ended in another state."}, "notes": ["The moments are spins alone, and a site's is that within a sphere whose radius is about 0.4 of its atom's shortest bond.", "r²SCAN binds monovalent Cu in oxides too weakly against divalent Cu and the metal, by about 0.1 eV for each Cu atom in our test against measurement. So it makes Cu₂O unstable against CuO and Cu, though the real one is stable.", "Without a U, the gap in r²SCAN+rVV10 of a compound with moments on an open d shell can be several times too narrow."], "caution": "Some of these results are doubtful; see the notes after them.", "structure": {"cell": {"a": 7.208, "b": 9.428, "c": 10.49, "alpha": 103.26, "beta": 96.51, "gamma": 106}, "sites": [["N", "2i", 0.1407, 0.9391, 0.8578], ["H", "2i", 0.0443, 0.6185, 0.5711], ["H", "2i", -0.0216, 0.6571, 0.8744], ["H", "2i", 0.1379, 0.4553, 0.863], ["H", "2i", 0.2491, 0.6656, 0.4096], ["H", "2i", 0.2601, 0.9693, 0.6957], ["H", "2i", 0.2477, 0.3639, 0.3312], ["H", "2i", 0.3248, 0.7699, 0.2181], ["H", "2i", 0.3172, 0.2234, 0.1495], ["H", "2i", 0.3325, 0.4811, 0.1033], ["H", "2i", 0.3784, 0.1008, 0.5902], ["H", "2i", 0.4526, 0.2177, 0.4112], ["H", "2i", 0.4357, 0.3804, 0.8741], ["H", "2i", 0.4756, 0.0242, 0.1405], ["H", "2i", 0.4766, 0.5706, 0.2648], ["Cu", "1a", 0, 0, 0], ["C", "2i", 0.0031, 0.2556, 0.5697], ["C", "2i", 0.0503, 0.3221, 0.4656], ["C", "2i", 0.0717, 0.1087, 0.7269], ["C", "2i", 0.0865, 0.8657, 0.2121], ["C", "2i", 0.121, 0.1731, 0.6181], ["C", "2i", 0.1324, 0.6819, 0.8672], ["C", "2i", 0.1606, 0.7284, 0.371], ["C", "2i", 0.1654, 1.0053, 0.7616], ["C", "2i", 0.2037, 0.7855, 0.2663], ["C", "2i", 0.2116, 0.3112, 0.4104], ["C", "2i", 0.223, 0.5692, 0.8616], ["C", "2i", 0.2378, 0.8277, 0.8613], ["C", "2i", 0.2829, 0.1613, 0.5571], ["C", "2i", 0.3273, 0.2289, 0.4562], ["C", "2i", 0.4214, 0.5994, 0.8528], ["C", "2i", 0.4372, 0.861, 0.8568], ["C", "2i", 0.4731, 0.2522, 0.1465], ["C", "2i", 0.4827, 0.5241, 0.1602], ["O", "2i", 0.1351, 0.9126, 0.1108]], "relaxed_in": "r²SCAN+rVV10", "starting_structure": "a measured one from the Crystallography Open Database"}, "values": {"magnetic_order": "ferromagnetic", "kind_of_order_is_decided_in_this_method": false, "net_moment_μB_per_formula_unit": 1.0, "magnetisation_T": 0.018, "site_moments_μB": {"N": 0.05, "Cu": 0.62, "O": 0.07}}, "ground_state": {"method": "r²SCAN+rVV10", "program": "dft", "energy_above_hull_meV_per_atom": 179}, "notes_on_the_results": {"notes": ["Its volume ends 7% smaller and its cell's b ends 8% shorter than in the measured structure from which it began. The calculation leaves out thermal and zero-point expansion.", "The magnetic order is undecided, since the lowest states are too close to rank with confidence. One of them has opposed spins and no net moment, and the values are for another. The spins lie 7.2 Å or more apart and hardly couple, so they would be paramagnetic at all but the lowest temperatures.", "This is the lowest state found from 13 collinear starts. With the full k-points, and relaxed only where that promised a gain, the best other state, in which the share of Cu–Cu pairs that are opposed is none at 7.21 Å, all at 9.43 Å and all at 10.49 Å, lies within 0.1 meV per Cu of it."]}}